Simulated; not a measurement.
{"material": "amorphous SiO₂/largely crystalline HfO₂ with an oxide layer of 75% Ge and 25% Dy", "family": "dipole layers between amorphous silica and largely crystalline hafnia", "design": {"dopant": "Dy", "codopant": "Ge", "share": 75}, "added_cations_1e14_per_cm2": {"Dy": 1.81, "Ge": 5.44}, "method": "Learned potentials made this structure. NEP89 quenched the two films, and PET-MAD relaxed them, and then, with every mass set to 25 u, melted the middle of the stack at 5000 K, held it at 3200 K for 4.5 ps, cooled it to 1400 K in 9 ps and then to 100 K, and relaxed it. r²SCAN in our DFT code at 500 eV (PAW, Γ point, dipole correction) then relaxed it for up to 12 steps, towards 0.12 eV/Å. Atoms tagged 0 stayed where the potentials put them, and those tagged 2 moved as one body. The undoped stacks' and crystalline oxides' values were calculated beforehand in our DFT code, with the same PAW files. A threshold shift is the vacuum step of a blank, which is the same stack with a layer of HfO₂, less this stack's. The learned potential is poor for open 4f shells, so it melted Y in place of Dy, and only the DFT relaxation tells the two apart. There Dy is trivalent, with its 4f electrons held in the core, so their levels are left out of the gap.", "check_against_measurements": "This method missed its check: for six elements, differences between mean shifts were 0.32 V off, where 0.25 was allowed and predicting no change gives 0.44. That supports a large change's direction, and not its size. The other quantities are unchecked. Measured with Dy alone, in other stacks: about −0.25 V from a 1 nm cap, of which an unknown share reached the interface (Van Elshocht et al., Journal of Vacuum Science and Technology B 27, 209, 2009). No measured shift was compared for Ge.", "limits": "There is no silicon channel, gate metal or fixed charge, and the layer was put at the interface by hand. The potentials have no explicit long-range electrostatics. PET-MAD's energies favour large dipoles more than r²SCAN's do, so it probably exaggerates differences between layers. The slab's free faces can set its gap. The melt's height is fixed by an assumed volume for each oxide, which the added thickness mostly repeats.", "note": "This is one small glass. Its step scatters from glass to glass by 0.6 to 1.2 V, depending on the layer, so only the mean of many is a prediction. A state's shares are as our DFT code divides it among the atoms, and another division would give other shares.", "caution": "Some of these results are doubtful; see the notes after them.", "zero_of_the_shifts": "The blank only adds HfO₂ to HfO₂, which should shift nothing, yet its vacuum step lies 0.26 ± 0.05 V from that of the stack with no layer, for an unknown cause. So the zero of these shifts is unsure by about that much, and those from the blank were mostly more negative than the measured ones. This layer's mean shift is negative from the blank and positive from the stack with no layer, so the calculation doesn't show which way it moves a threshold.", "threshold_shift_of_all_cells_V": {"mean": -0.14, "standard_error": 0.072, "cells": 127, "mean_from_the_stack_with_no_layer": 0.128}, "r2SCAN": {"vacuum_step_hafnia_less_silica_eV": -1.26, "slab_gap_eV": 4.006, "highest_filled_state_shares": {"O": 0.95, "Si": 0.0, "Hf": 0.02, "Ge": 0.01, "Dy": 0.01}, "lowest_empty_state_shares": {"O": 0.57, "Si": 0.01, "Hf": 0.18, "Ge": 0.22, "Dy": 0.02}, "threshold_shift_V": -0.135, "largest_force_left_eV_per_angstrom": 0.095, "dopants": {"Dy": {"effective_coordination_number": 5.11, "oxygen_bond_angstrom": 2.243, "share_of_its_oxygens_on_Si": 0.38, "share_of_its_oxygens_on_Hf": 0.5}, "Ge": {"effective_coordination_number": 4.12, "oxygen_bond_angstrom": 1.777, "share_of_its_oxygens_on_Si": 0.17, "share_of_its_oxygens_on_Hf": 0.7}}, "Si_O_Si_bridges": 44, "oxygens_on_one_Si": 8, "O_O_bonds": 0}, "structure_from_the_learned_potentials": {"cell_angstrom": [10.5, 10.5, 29.0], "elements": "O O Si O Si O O O O O Si Si O O O O O O O Si O O Si O O O O O Si O O O O Si O Si O Si O O Si O O O Si O O O Si O Si Si Si Si Si O O O O O O O O O Si Si Si Si O Si O Si O O O Hf O O O O O O O Hf Hf O O O O O Hf Hf O O O O O O Hf Hf O O Hf O Hf O O Hf Hf O Hf Hf O O Hf O Hf O O Hf O O O O O O Hf O Hf O O Hf O O O Hf O Hf Hf O O Hf Hf O Ge O O O Ge O O O Ge O O O O Dy Ge O Ge O O O Ge O Dy", "tags": "11101100100001111100010011001010101110101001101101000000001100000111111121221212111222211121221111211111122112211222122221212222112211121122211211111111111111111111111", "positions_angstrom": [[0.005, 4.021, 12.096], [10.329, 4.044, 9.267], [1.968, 0.51, 9.368], [2.556, 7.418, 8.582], [1.309, 3.26, 12.753], [6.371, 3.739, 12.472], [2.048, 0.667, 7.755], [3.734, 3.728, 5.822], [1.323, 9.57, 9.679], [0.396, 8.59, 7.538], [4.088, 7.032, 8.232], [5.14, 9.681, 6.703], [4.251, 5.845, 7.144], [2.483, 3.449, 11.692], [4.357, 0.306, 12.588], [4.455, 3.698, 10.232], [0.292, 7.224, 9.826], [10.257, 7.089, 12.494], [7.866, 5.01, 7.432], [4.957, 4.532, 6.506], [5.914, 10.472, 7.904], [8.207, 0.07, 9.257], [1.022, 4.642, 8.395], [4.654, 8.32, 7.442], [9.623, 0.149, 12.015], [6.297, 9.061, 10.101], [7.579, 8.41, 7.733], [7.849, 2.363, 8.172], [0.666, 0.638, 11.845], [9.134, 9.117, 5.661], [0.896, 1.743, 13.004], [1.551, 3.405, 7.483], [7.041, 4.288, 9.794], [1.189, 8.236, 8.886], [7.388, 9.363, 12.612], [9.698, 6.946, 11.009], [5.99, 7.241, 11.883], [7.139, 3.821, 8.252], [3.737, 8.488, 11.338], [9.204, 5.132, 5.29], [3.175, 4.532, 10.729], [6.347, 9.361, 5.627], [3.873, 10.435, 6.03], [2.234, 4.946, 9.468], [7.05, 8.374, 11.374], [7.524, 7.031, 5.546], [3.62, 5.844, 11.602], [0.953, 1.356, 10.36], [2.306, 0.413, 6.172], [3.4, 0.404, 10.139], [7.704, 5.474, 5.884], [7.001, 9.549, 8.728], [0.225, 5.644, 5.677], [2.143, 3.384, 5.942], [7.676, 8.526, 6.108], [5.615, 3.677, 7.723], [6.231, 4.824, 5.477], [2.024, 1.841, 5.438], [4.876, 6.738, 9.585], [8.869, 2.53, 10.664], [0.423, 7.21, 5.221], [0.58, 5.734, 7.271], [1.295, 9.807, 5.506], [1.266, 4.502, 5.112], [0.193, 8.676, 5.946], [4.542, 7.106, 11.142], [9.612, 3.996, 10.701], [7.93, 1.618, 9.632], [8.991, 5.471, 10.86], [8.472, 10.447, 13.151], [6.482, 1.671, 10.416], [3.373, 10.052, 11.558], [9.124, 6.851, 22.053], [2.337, 0.472, 18.19], [7.374, 9.603, 23.826], [5.627, 8.314, 23.447], [3.55, 8.932, 16.831], [2.128, 4.331, 21.863], [3.818, 8.022, 19.97], [3.878, 1.921, 23.885], [8.441, 7.922, 10.735], [3.93, 3.686, 19.999], [7.785, 2.9, 19.728], [9.13, 3.072, 23.451], [0.376, 0.487, 22.352], [5.632, 4.322, 21.866], [0.38, 1.921, 23.88], [5.735, 2.557, 14.865], [0.741, 2.794, 19.517], [6.675, 5.792, 20.071], [9.125, 8.315, 23.445], [7.403, 1.24, 18.364], [3.871, 9.605, 23.821], [7.375, 7.163, 23.873], [3.536, 0.605, 20.291], [3.69, 1.032, 15.583], [3.1, 2.882, 17.466], [1.223, 8.315, 18.606], [7.376, 5.732, 22.346], [4.964, 2.558, 16.825], [5.533, 1.971, 18.711], [7.401, 5.486, 16.088], [5.848, 9.023, 16.778], [10.229, 7.548, 16.558], [2.362, 9.466, 19.765], [3.873, 7.165, 23.872], [3.876, 4.36, 23.818], [5.694, 7.686, 19.722], [1.834, 7.7, 16.582], [0.371, 9.606, 23.817], [3.874, 5.734, 22.346], [9.444, 9.381, 16.342], [5.854, 4.202, 17.858], [7.38, 1.919, 23.888], [3.876, 0.487, 22.359], [0.378, 4.362, 23.814], [5.3, 0.489, 14.275], [5.63, 9.573, 21.868], [2.126, 6.853, 22.049], [5.63, 3.069, 23.453], [2.129, 1.601, 22.064], [9.164, 4.957, 18.209], [5.626, 6.847, 22.056], [9.096, 8.096, 19.379], [2.123, 9.577, 21.863], [9.128, 4.326, 21.863], [2.129, 3.073, 23.449], [5.629, 1.598, 22.071], [2.677, 2.284, 19.407], [4.426, 4.816, 15.928], [9.126, 1.602, 22.067], [7.377, 0.484, 22.36], [0.144, 5.597, 20.233], [7.838, 0.298, 20.177], [1.657, 6.014, 17.702], [2.125, 8.317, 23.442], [8.106, 2.633, 17.036], [5.912, 3.821, 19.834], [0.375, 5.736, 22.341], [7.38, 4.359, 23.821], [9.12, 9.576, 21.866], [9.629, 3.837, 19.824], [10.347, 6.708, 18.587], [0.376, 7.166, 23.868], [6.017, 3.31, 10.83], [9.119, 10.49, 18.017], [1.845, 10.068, 12.149], [7.68, 8.59, 16.372], [8.661, 4.213, 16.458], [6.123, 0.62, 16.66], [5.485, 7.048, 17.653], [9.166, 10.158, 14.55], [5.78, 5.555, 16.759], [1.602, 4.034, 14.098], [5.397, 9.197, 14.814], [10.305, 4.568, 15.984], [1.833, 6.502, 15.053], [2.145, 4.517, 16.203], [7.125, 2.959, 13.846], [1.178, 9.708, 15.973], [2.657, 10.473, 16.55], [8.485, 3.77, 14.475], [7.344, 1.185, 13.435], [6.19, 9.301, 18.781], [9.273, 9.778, 19.823], [0.389, 10.416, 20.24], [0.039, 5.672, 14.049]]}, "structure_after_r2SCAN": {"cell_angstrom": [10.5, 10.5, 29.0], "elements": "O O Si O Si O O O O O Si Si O O O O O O O Si O O Si O O O O O Si O O O O Si O Si O Si O O Si O O O Si O O O Si O Si Si Si Si Si O O O O O O O O O Si Si Si Si O Si O Si O O O Hf O O O O O O O Hf Hf O O O O O Hf Hf O O O O O O Hf Hf O O Hf O Hf O O Hf Hf O Hf Hf O O Hf O Hf O O Hf O O O O O O Hf O Hf O O Hf O O O Hf O Hf Hf O O Hf Hf O Ge O O O Ge O O O Ge O O O O Dy Ge O Ge O O O Ge O Dy", "tags": "11101100100001111100010011001010101110101001101101000000001100000111111121221212111222211121221111211111122112211222122221212222112211121122211211111111111111111111111", "positions_angstrom": [[-0.013, 4.017, 12.074], [10.324, 4.033, 9.248], [1.976, 0.507, 9.369], [2.556, 7.418, 8.582], [1.288, 3.295, 12.754], [6.387, 3.733, 12.472], [2.048, 0.667, 7.755], [3.734, 3.728, 5.822], [1.328, 9.569, 9.679], [0.396, 8.59, 7.538], [4.088, 7.032, 8.232], [5.14, 9.681, 6.703], [4.251, 5.845, 7.144], [2.486, 3.472, 11.719], [4.381, 0.308, 12.586], [4.452, 3.709, 10.241], [0.29, 7.218, 9.811], [10.281, 7.071, 12.474], [7.866, 5.01, 7.432], [4.957, 4.532, 6.506], [5.914, 10.472, 7.904], [8.206, 0.069, 9.258], [1.022, 4.642, 8.395], [4.654, 8.32, 7.442], [9.645, 0.166, 12.029], [6.303, 9.059, 10.098], [7.579, 8.41, 7.733], [7.849, 2.363, 8.172], [0.687, 0.66, 11.858], [9.134, 9.117, 5.661], [0.913, 1.767, 13.016], [1.551, 3.405, 7.483], [7.029, 4.295, 9.79], [1.189, 8.236, 8.886], [7.4, 9.367, 12.599], [9.703, 6.935, 11.0], [5.988, 7.248, 11.884], [7.139, 3.821, 8.252], [3.741, 8.499, 11.33], [9.204, 5.132, 5.29], [3.172, 4.543, 10.74], [6.347, 9.361, 5.627], [3.873, 10.435, 6.03], [2.226, 4.944, 9.477], [7.056, 8.37, 11.369], [7.524, 7.031, 5.546], [3.617, 5.86, 11.603], [0.971, 1.361, 10.364], [2.306, 0.413, 6.172], [3.412, 0.399, 10.129], [7.704, 5.474, 5.884], [7.001, 9.549, 8.728], [0.225, 5.644, 5.677], [2.143, 3.384, 5.942], [7.676, 8.526, 6.108], [5.615, 3.677, 7.723], [6.231, 4.824, 5.477], [2.024, 1.841, 5.438], [4.876, 6.739, 9.586], [8.869, 2.526, 10.65], [0.423, 7.21, 5.221], [0.58, 5.734, 7.271], [1.295, 9.807, 5.506], [1.266, 4.502, 5.112], [0.193, 8.676, 5.946], [4.542, 7.115, 11.141], [9.606, 3.994, 10.683], [7.924, 1.616, 9.63], [8.99, 5.47, 10.828], [8.479, 10.449, 13.147], [6.474, 1.676, 10.406], [3.392, 10.063, 11.555], [9.065, 6.805, 22.052], [2.284, 0.478, 18.178], [7.316, 9.558, 23.826], [5.568, 8.269, 23.446], [3.534, 8.955, 16.845], [2.07, 4.285, 21.862], [3.763, 8.009, 19.958], [3.819, 1.875, 23.885], [8.445, 7.914, 10.738], [3.875, 3.684, 19.98], [7.731, 2.871, 19.737], [9.072, 3.026, 23.45], [0.317, 0.441, 22.352], [5.573, 4.277, 21.866], [0.321, 1.875, 23.879], [5.761, 2.556, 14.879], [0.67, 2.78, 19.516], [6.63, 5.76, 20.074], [9.066, 8.27, 23.445], [7.372, 1.24, 18.364], [3.813, 9.559, 23.82], [7.317, 7.117, 23.873], [3.471, 0.592, 20.288], [3.673, 1.04, 15.579], [3.054, 2.887, 17.47], [1.186, 8.306, 18.586], [7.317, 5.686, 22.346], [4.921, 2.566, 16.822], [5.484, 1.965, 18.693], [7.397, 5.468, 16.09], [5.838, 9.02, 16.776], [10.221, 7.524, 16.518], [2.307, 9.46, 19.755], [3.814, 7.119, 23.872], [3.817, 4.314, 23.818], [5.634, 7.655, 19.712], [1.829, 7.708, 16.58], [0.313, 9.56, 23.817], [3.816, 5.688, 22.346], [9.417, 9.353, 16.341], [5.837, 4.201, 17.869], [7.321, 1.873, 23.887], [3.818, 0.441, 22.358], [0.319, 4.316, 23.814], [5.304, 0.493, 14.285], [5.571, 9.528, 21.868], [2.068, 6.808, 22.048], [5.572, 3.023, 23.453], [2.07, 1.555, 22.064], [9.105, 4.951, 18.208], [5.567, 6.802, 22.056], [9.078, 8.067, 19.357], [2.065, 9.531, 21.862], [9.07, 4.28, 21.863], [2.07, 3.027, 23.448], [5.57, 1.552, 22.071], [2.617, 2.283, 19.402], [4.424, 4.754, 15.926], [9.068, 1.556, 22.066], [7.319, 0.438, 22.359], [0.089, 5.578, 20.222], [7.789, 0.266, 20.177], [1.649, 6.015, 17.693], [2.066, 8.271, 23.442], [8.098, 2.616, 17.043], [5.86, 3.8, 19.833], [0.316, 5.69, 22.34], [7.322, 4.314, 23.821], [9.061, 9.531, 21.866], [9.566, 3.831, 19.821], [10.324, 6.678, 18.564], [0.318, 7.12, 23.868], [6.014, 3.314, 10.83], [9.072, 10.465, 18.014], [1.867, 10.09, 12.156], [7.664, 8.557, 16.353], [8.654, 4.193, 16.462], [6.115, 0.606, 16.666], [5.444, 7.026, 17.616], [9.15, 10.132, 14.55], [5.776, 5.53, 16.74], [1.548, 4.088, 14.093], [5.372, 9.203, 14.819], [10.308, 4.549, 16.026], [1.834, 6.511, 15.056], [2.132, 4.516, 16.198], [7.137, 2.958, 13.85], [1.157, 9.704, 15.964], [2.63, 10.481, 16.544], [8.499, 3.759, 14.489], [7.365, 1.19, 13.428], [6.156, 9.26, 18.787], [9.219, 9.751, 19.814], [0.334, 10.382, 20.238], [0.008, 5.728, 14.113]]}, "notes_on_the_results": {"known_limit": "Where our DFT code holds a lanthanide's 4f shell in the core, it uses pslibrary's PAW files with an added f projector. That projector was set by agreement with VASP, so a repeat in VASP isn't wholly independent. "}, "run_times": ["melt and quench of 2 cells with the learned potential PET-MAD, 64 runs (167 atoms): 2,056 to 4,812 s each on 4 vCPUs (AMD EPYC, Intel Xeon).", "r²SCAN relaxation in our DFT code, 127 runs (167 atoms): 103 to 2,742 s each on 16 vCPUs (AMD EPYC, Intel Xeon).", "HSE06 single point in our DFT code, 4 runs (167 atoms): 572 to 2,752 s each on 16 vCPUs (AMD EPYC, Intel Xeon)."]}